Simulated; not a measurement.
{"formula": "LaPdAu11", "space_group": "C2/m", "property": "relaxed structure and formation energy", "method": {"name": "r²SCAN", "program": "dft", "known_error": "On alloys and other crystals with few anions or none in our tests, it missed measured formation enthalpies by 0.05 eV per atom and volumes by 1.5% on average."}, "notes": ["The values with spin–orbit coupling rest on a further run, with no atom moved. All the others leave it out.", "The hull is built from a list of measured and predicted phases of these elements, in the same method. Most of those were relaxed by a learned potential and then loosely by DFT, which in a few left the potential's cell as it was.", "In our tests the cohesive energies of 22 transition metals missed by 0.4 eV per atom on average, and a compound carries its elements' errors in proportion.", "The states at the Fermi level are averaged over about 0.1 eV.", "A label such as Au1 counts that element's sites, in the structure's order.", "The formation energy is relative to double hcp La, fcc Pd (ferromagnetic in r²SCAN, unlike the real metal; the moments lower it by about 10 meV per atom) and fcc Au.", "Our list of phases has no other structure of this formula, so none was compared."], "caution": "Some of these results are doubtful; see the notes after them.", "structure": {"cell": {"a": 5.597, "b": 13.542, "c": 7.082, "beta": 112.24}, "sites": [["La", "2a", 0, 0, 0], ["Pd", "2c", 0, 0, 0.5], ["Au", "2d", 0, 0.5, 0.5], ["Au", "4e", 0.25, 0.25, 0], ["Au", "8j", 0.1089, 0.3932, 0.2158], ["Au", "8j", 0.1611, 0.1708, 0.3521]], "relaxed_in": "r²SCAN", "before_relaxation": {"source": "a calculated one from the Alexandria database", "space_group": "C2/m", "cell": {"a": 5.605, "b": 13.684, "c": 7.152, "beta": 111.58}, "sites": [["La", "2a", 0, 0, 0], ["Pd", "2c", 0, 0, 0.5], ["Au", "2d", 0, 0.5, 0.5], ["Au", "4e", 0.25, 0.25, 0], ["Au", "8j", 0.1086, 0.3936, 0.215], ["Au", "8j", 0.1605, 0.1712, 0.3522]]}}, "values": {"formation_energy_eV_per_atom": -0.278, "energy_above_hull_meV_per_atom": 12, "cohesive_energy_eV_per_atom": 3.79, "band_gap_eV": 0.0, "states_at_fermi_level_per_eV_per_atom": 0.27, "unenhanced_sommerfeld_coefficient_mJ_per_K2_per_mol_of_atoms": 0.64, "density_g_per_cm3": 16.12, "volume_Å3_per_atom": 19.11, "magnetic_order": "none", "formation_energy_with_spin_orbit_eV_per_atom": -0.279, "band_gap_with_spin_orbit_eV": 0.0, "states_at_fermi_level_with_spin_orbit_per_eV_per_atom": 0.29, "dimensions_of_bonding": 3, "is_polar": false, "nearest_neighbours_Å": {"Au–Au": 2.73, "Pd–Au": 2.76, "La–Au": 3.27}, "neighbours": {"La": "18 Au at 3.27 to 3.66 Å and 2 Pd at 3.54 Å", "Pd": "10 Au (4 at 2.76, 2 at 2.80 and 4 at 2.82 Å) and 2 La at 3.54 Å [icosahedron]", "Au1": "8 Au (4 at 2.73 and 4 at 2.92 Å), 2 Pd at 2.80 Å and 2 La at 3.59 Å [icosahedron]", "Au2": "10 Au at 2.76 to 2.92 Å and 2 La at 3.66 Å [icosahedron]", "Au3": "9 Au at 2.73 to 3.14 Å, 1 Pd at 2.76 Å and 2 La at 3.43 and 3.48 Å [distorted icosahedron]", "Au4": "1 Pd at 2.82 Å, 12 Au at 2.88 to 3.57 Å and 1 La at 3.27 Å"}, "lowest_mixture_of_other_formulas": [{"formula": "LaAu6", "space_group": "C2/c", "share_of_atoms": 0.538, "formation_energy_eV_per_atom": -0.484, "structure_is_by_analogy": true}, {"formula": "PdAu5", "space_group": "Cmmm", "share_of_atoms": 0.462, "formation_energy_eV_per_atom": -0.064, "structure_is_from": "Alexandria"}], "energy_above_that_mixture_meV_per_atom": 12}, "notes_on_the_results": {"notes": ["A learned potential took the relaxation's first steps, and DFT finished it. Its relaxation looked for no distortion of lower symmetry, except any that an order of spins or orbitals brings. A separate calculation of its harmonic phonons, in the same method, gave an imaginary mode. That may mean that the crystal would distort at 0 K, but in a metal or a magnet it can also be only an error of that calculation. These values are for the structure as given.", "The relaxed crystal is itself among the listed phases, one from Alexandria.", "No lower state came from starting with parallel spins."]}, "run_times": {"relaxation_and_ground_state": ["The learned potential PET-MAD, first guess at the structure, which DFT may not use (13 atoms): 16 s on 4 vCPUs (AMD EPYC).", "r²SCAN single point, 2 runs (13 atoms): 22 s (160 k-points, light settings) and 45 s (40 k-points, spin-polarised) on 4 vCPUs (AMD EPYC).", "r²SCAN single point, 3 runs (13 atoms): from 33 s (420 k-points) to 44 s (160 k-points, spin-polarised, light settings) on 16 vCPUs, summing to 1.9 min.", "r²SCAN relaxation (13 atoms, 192 k-points, 6 steps): 66 s on 16 vCPUs (AMD EPYC).", "r²SCAN single point with band energies (13 atoms, 240 k-points, bands at 294 k-points): 33 s on 16 vCPUs (AMD EPYC).", "r²SCAN single point with density of states (13 atoms, 80 k-points, 640-point k-mesh for the density of states): 14 s on 16 vCPUs (AMD EPYC).", "r²SCAN+SOC single point with density of states (13 atoms, 80 k-points, 640-point k-mesh for the density of states): 5.4 min on 16 vCPUs (AMD EPYC).", "Together these used 2.5 vCPU-hours."]}}